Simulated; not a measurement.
{"formula": "GdAcO3", "space_group": "Pnma", "property": "refractive index and optical absorption", "method": {"name": "r²SCAN by independent particles, moved to HSE06's gap, without excitons, local fields, phonons or spin–orbit coupling", "program": "dft", "known_error": "We have no test on magnets, and in our tests on 54 other crystals with direct gaps over 1.2 eV, it missed the refractive index measured below the gap by 3% on average."}, "notes": ["In a magnet one shift for all transitions is crude, and those within an ion's own shell, which colour many such crystals, are missing. r²SCAN misplaces the f levels of Gd, so the transitions from or to them are unreliable.", "Spin–orbit coupling, which is left out, narrows the band gap by an estimated 0.06 eV, and may move the onsets by as much.", "The remaining notes are on the crystal's structure and ground state.", "The gap in r²SCAN is typically 20 to 30% too narrow, by our tests.", "r²SCAN can choose the wrong magnetic order, or give one to a crystal that really has none."], "caution": "The crystal's structure or ground state is in some doubt; see the notes after the results.", "structure": {"cell": {"a": 6.252, "b": 8.724, "c": 6.063}, "sites": [["Gd", "4a", 0, 0, 0], ["Ac", "4c", 0.0491, 0.25, 0.4851], ["O", "4c", 0.4457, 0.25, 0.622], ["O", "8d", 0.1972, 0.5656, 0.696]], "relaxed_in": "r²SCAN", "starting_structure": "a calculated one from the Open Quantum Materials Database"}, "values": {"refractive_index_at_long_wavelengths": 2.01, "electronic_permittivity": 4.04, "refractive_index_at_589_nm": 2.05, "refractive_index_at_589_nm_by_polarisation": {"along a": 2.05, "along b": 2.02, "along c": 2.06}, "birefringence_at_long_wavelengths": 0.036, "birefringence_at_589_nm": 0.039, "abbe_number": 41, "onset_of_direct_absorption_at_1_per_μm_eV": 5.83, "onset_above_band_gap_eV": 0.25, "onset_of_direct_absorption_at_10_per_μm_eV": 6.17, "direct_absorption_at_589_nm_per_μm": 0, "efficiency_of_an_ideal_solar_cell_0.5_μm_thick_by_direct_absorption_percent": 0.0}, "ground_state": {"method": "r²SCAN", "program": "dft", "energy_above_hull_meV_per_atom": 8, "magnetic_order": "antiferromagnetic", "kind_of_order_is_decided_in_this_method": false}, "notes_on_the_results": {"notes": ["Every transition is moved up by 0.95 eV, which makes the least direct gap 5.65 eV, as in HSE06. The band gap in HSE06 is 5.58 eV, and without phonons nothing is absorbed between the two.", "The transition across r²SCAN's least direct gap, at Γ, is weak: its Kane energy 2|p|²/m is 0.59 eV, as a mean over polarisations (0.00 along a, 1.8 along b and 0.00 along c). The first transition at that point whose mean Kane energy is 1 eV or more lies 0.04 eV higher.", "Some polarisation reaches 1 per μm at 5.75 eV, and at 5.87 eV all of them do, a spread of 0.12 eV. By axis, it is first reached at 5.75 eV along a, 5.81 eV along b and 5.87 eV along c.", "Up to 13 eV, the mean ε₂, smoothed by 0.1 eV, has peaks of 6.1 at 8.8 eV and 4.2 at 11.9 eV.", "The onsets share the error of HSE06's gap. In our tests on crystals other than halides to which it gave 4 to 6 eV, HSE06 missed 14 measured band gaps by 0.4 eV on average, nearly always too narrow, and 28 edges of absorption by as much, either way.", "The remaining notes are on the crystal's structure and ground state.", "The magnetic order is undecided, since the lowest states are too close to rank with confidence.", "The gap depends on the order: in r²SCAN and on the same k-points, another state, with a net moment of 3.5 μB per formula unit, has a gap that is 0.26 eV narrower."]}, "run_times": {"this_property": ["HSE06 single point with band energies (20 atoms, 18 k-points, bands at 4 k-points, spin-polarised): 45 s on 32 vCPUs (Intel Xeon).", "r²SCAN single point with independent-particle optics, 2 runs (20 atoms, 120 k-points, spin-polarised): 2.5 min (1 k-point for the optics, 138 empty bands) and 49 min (164 empty bands, k·p interpolation between the k-points) on 16 vCPUs (Intel Xeon).", "Together these used 14 vCPU-hours."]}}